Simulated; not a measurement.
{"formula": "Ca2NbNi3As4", "space_group": "P-4m2", "property": "optical response and colour of a metal", "method": {"name": "r²SCAN", "program": "dft", "known_error": "In our tests on 21 metals, its reflectance near 633 nm missed the measured one by 4 percentage points in the median, but by 19 to 28 in copper, TiN and AuAl₂, and in an earlier test by 38 in VN."}, "notes": ["The spectrum is that of independent particles, without local fields or spin–orbit coupling. The free electrons' damping isn't calculated, but taken as 0.1 eV. The transitions between bands are smeared by 0.1 eV, and their lifetimes, which would smooth peaks and dips, are left out.", "A reflectance is a flat surface's at normal incidence, and the colour is that of its mirror reflection in daylight. They and ε are means over polarisations. The film is free-standing and has that mean ε, and the sunlight is AM1.5G. The sphere is far smaller than the wavelength, and a value for a range is a mean over photon energy.", "The lowest plasmon is taken as the first energy at which ε₁ rises through zero with an ε₂ under 2, or under 5 if that zero is sharp. The strongest peak of energy loss can lie far higher. Over 8 eV ε₁ often grazes zero, so the plasmon can be many eV wide, and another zero could have counted. Its energy hasn't been tested against measurement."], "structure": {"cell": {"a": 4.132, "c": 10.097}, "sites": [["Ca", "2g", 0, 0.5, 0.2711], ["Nb", "1a", 0, 0, 0], ["Ni", "1b", 0.5, 0.5, 0], ["Ni", "2g", 0, 0.5, 0.6149], ["As", "1c", 0.5, 0.5, 0.5], ["As", "1d", 0, 0, 0.5], ["As", "2g", 0, 0.5, 0.8511]], "relaxed_in": "r²SCAN", "starting_structure": "a calculated one from the Alexandria database"}, "values": {"unscreened_plasma_energy_of_free_electrons_eV": 3.09, "least_unscreened_plasma_energy_over_polarisations_eV": 1.62, "polarisation_of_plasmon_and_onset": "across c", "lowest_plasmon_eV": 17.6, "interband_onset_eV": null, "reflectance_percent": {"450 nm": 39, "550 nm": 45, "633 nm": 45, "650 nm": 45}, "permittivity_at_633_nm": {"ε1": 4.0, "ε2": 15}, "interband_ε2": {"0.5 eV": 34, "0.75 eV": 21, "1 eV": 17, "1.25 eV": 14, "1.5 eV": 15, "2 eV": 14, "3 eV": 11, "5 eV": 9.3}, "colour_CIELAB": {"L*": 73, "a*": -4, "b*": 5, "C*": 6}, "sunlight_absorbed_by_an_opaque_piece_percent": 50, "daylight_through_a_10_nm_film_percent": 31, "width_of_hyperbolic_range_eV": 0.03, "absorption_of_a_small_sphere_in_water_um2_per_um3": {"400 to 700 nm": 17, "700 to 1350 nm": 7.4}, "mean_interband_ε2_from_800_to_2500_nm": 18}, "ground_state": {"method": "r²SCAN", "program": "dft", "energy_above_hull_meV_per_atom": 80, "magnetic_order": "none"}, "notes_on_the_results": {"notes": ["The free electrons' plasma energy is 3.09 eV (3.6 across c and 1.6 along c). The plasmon is given for light polarised across c, where the crystal conducts best. That polarisation's ε₁ first rises through zero at 1.60 eV, but with an ε₂ of 12 that is too damped to count as a plasmon. The lowest zero that is sharp, or has little loss, is the plasmon at 17.60 eV.", "Up to 8 eV, the mean ε₂ of the transitions between bands has a local peak of 7.7 at 6.8 eV. For light polarised across c, the ε₂ of the transitions between bands is already over 1 at 0.3 eV, the lowest energy that is looked at, so no onset is given. A clear window, in which it stays under 1 just above the plasmon, is looked for only where the plasmon lies under 5 eV.", "At 633 nm, depending on the polarisation, it reflects 43% across c and 47% along c, a contrast of 3 points by the unrounded values.", "The absorption of a small sphere of it in water has no strong, clear peak between 0.5 and 5 eV, but rises to 48 μm² per μm³ by 5 eV. The sphere's plasmon needs ε₁ near −3.5 and a small ε₂.", "From 0.31 eV to 1.60 eV, ε₁ is negative for one polarisation and positive for another, and that is the widest of several such stretches. But to count as hyperbolic it has to be larger in size than ε₂ in both, and no such range is 0.05 eV wide. Within that stretch it comes nearest at 0.69 eV, where ε is −33 + 31i across c and 13 + 12i along c."]}, "run_times": {"this_property": ["r²SCAN single point with independent-particle optics (10 atoms, 384 k-points, 192-point k-mesh for the optics, 157 bands, k·p interpolation between the k-points): 5.2 min on 4 vCPUs (Intel Xeon)."]}}